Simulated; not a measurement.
{"formula": "BaRhZn2", "space_group": "R-3m", "property": "orbital make-up of the electronic states", "method": {"name": "r²SCAN, with Löwdin's projections of the states", "program": "our DFT code", "known_error": "In our tests on 61 crystals, our DFT code and VASP agreed within 0.05 eV on a centre and 1 point on a share nine times in ten, but another choice of orbitals often changes a share by 10 to 60% of itself, and typically moves a centre by 0.1 eV, or by 0.3 for an early metal's d and 0.7 for a metal's p."}, "notes": ["Our DFT code projects the states on free atoms' orbitals, made orthogonal by Löwdin's method, and our own script averages over energy, so counts and shares are approximate.", "A shell's centre is the mean energy of the middle 80% of its filled states, over all its element's atoms, and its marks are the means around their 10% and 90% points. Its count includes its share of the bonds, so a formally empty shell has one too.", "In our tests against measurement (in arXiv:1505.05245 and arXiv:2007.11150), r²SCAN put the d states of Zn and Cd 1.6 to 3.2 eV too high.", "Energies are from the Fermi level, and states are counted down to −12 eV, or −17 for Ba 5p and Zn 3d. A shell may have gaps between its marks, so its centre is a mean and needn't be a level. Weight in a distant band can pull a mark far out, and the centre too.", "Densities of states are of both spins, and are converged to about 5%, except beside narrow peaks and in dips. Those at the Fermi level are averaged over about 0.1 eV, so beside a steep edge they take in its tail.", "The empty d shell of Ba is projected on for the shares, and not for the counts.", "The d shell of Ba is wide enough to take in part of the neighbours' states, so its weight at the Fermi level can be too high.", "These states are calculated without spin–orbit coupling, which would split Ba 5p."], "caution": "Some of these results are doubtful; see the notes after them.", "structure": {"cell": {"a": 4.351, "c": 17.174}, "sites": [["Ba", "3a", 0, 0, 0], ["Rh", "3b", 0, 0, 0.5], ["Zn", "6c", 0, 0, 0.192]], "relaxed_in": "r²SCAN", "starting_structure": "a calculated one from the Alexandria database"}, "values": {"filled_shells": {"Ba 5p": {"electrons_per_atom": 6.0, "centre_eV": -14.08, "lower_mark_eV": -14.3, "upper_mark_eV": -13.9}, "Rh 4d": {"electrons_per_atom": 8.9, "centre_eV": -1.88, "lower_mark_eV": -3.7, "upper_mark_eV": -1.0}, "Zn 3d": {"electrons_per_atom": 10.0, "centre_eV": -7.27, "lower_mark_eV": -7.6, "upper_mark_eV": -6.9}}, "states_at_the_fermi_level_per_eV_per_atom": 0.47, "mean_states_per_eV_per_atom_in_ranges_from_the_fermi_level": {"−1.5 to 0 eV": 0.75, "−0.3 to 0 eV": 0.52, "0 to 0.3 eV": 0.45, "0 to 1.5 eV": 0.69}, "shares_at_the_fermi_level_percent": {"Ba 5d": 32, "Rh 4d": 26, "Zn 3d": 1, "the rest": 41}, "states_at_the_fermi_level_per_eV_per_atom_of_its_element": {"Ba 5d": 0.6, "Rh 4d": 0.48, "Zn 3d": 0.013}}, "ground_state": {"method": "r²SCAN", "program": "our DFT code", "energy_above_hull_meV_per_atom": 23, "magnetic_order": "none"}, "notes_on_the_results": {"notes": ["Within 1.5 eV of the Fermi level the density of states, per eV and atom and averaged over about 0.1 eV, is highest (2.84) at the lower end of that range. Within 1.5 eV of the Fermi level it is lowest (0.37) at −0.95 eV.", "The rest of the states lies in shells that aren't named, such as most elements' outer s, or in no orbital, as between the atoms. At the Fermi level it is so large that the named shells are a poor description. Most metals' empty p shells aren't projected on, so their neighbours' counts and shares take in part of that weight.", "The remaining notes are on the crystal's structure and ground state.", "Another structure of this formula, one from Alexandria in space group Cmcm, lies 11 meV per atom below the crystal."]}, "run_times": {"this_property": ["Our DFT code, r²SCAN single point with density of states, 2 runs (4 atoms, 10×10×10 k-mesh, 18×18×18 k-mesh for the density of states): 8 to 13 s each on 16 vCPUs (AMD EPYC).", "Of these, the runs added for the analysis of the shells (methods run: r²SCAN) used 2.1 vCPU-minutes.", "Of these, the runs added for the analysis of the Fermi level (methods run: r²SCAN) used 3.5 vCPU-minutes.", "A calculation may also rest on runs that weren't added for it."]}}